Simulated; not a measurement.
{"formula": "Cr2RuPt9", "space_group": "P4/mmm", "property": "orbital make-up of the electronic states", "method": {"name": "r²SCAN, with Löwdin's projections of the states", "program": "our DFT code", "known_error": "In our tests on 61 crystals, our DFT code and VASP agreed within 0.05 eV on a centre and 1 point on a share nine times in ten, but another choice of orbitals often changes a share by 10 to 60% of itself, and typically moves a centre by 0.1 eV, or by 0.3 for an early metal's d and 0.7 for a metal's p."}, "notes": ["Our DFT code projects the states on free atoms' orbitals, made orthogonal by Löwdin's method, and our own script averages over energy, so counts and shares are approximate.", "A shell's centre is the mean energy of the middle 80% of its filled states, over all its element's atoms, and its marks are the means around their 10% and 90% points. Its count includes its share of the bonds, so a formally empty shell has one too.", "Energies are from the Fermi level, and states are counted down to −12 eV, or −17 for Cr 3d. A shell may have gaps between its marks, so its centre is a mean and needn't be a level. Weight in a distant band can pull a mark far out, and the centre too.", "Densities of states are of both spins, and are converged to about 5%, except beside narrow peaks and in dips. Those at the Fermi level are averaged over about 0.1 eV, so beside a steep edge they take in its tail.", "The rest of the states lies in shells that aren't named, such as most elements' outer s, or in no orbital, as between the atoms. Most metals' empty p shells aren't projected on, so their neighbours' counts and shares take in part of that weight.", "These states are calculated without spin–orbit coupling, which would split Pt 5d.", "The remaining notes are on the crystal's structure and ground state.", "r²SCAN puts the magnetic metals Cr, Fe and Co too low in energy beside many of their compounds, so one that has been made can seem unstable, most of all where that element is among its competing phases.", "The magnetic orders were compared without spin–orbit coupling, which is strong on Ru, and can change which is lowest.", "r²SCAN can give a metal moments that are too large, or that the real one lacks, and can choose the wrong order."], "structure": {"cell": {"a": 3.907, "c": 11.742}, "sites": [["Cr", "2g", 0, 0, 0.3357], ["Ru", "1a", 0, 0, 0], ["Pt", "1c", 0.5, 0.5, 0], ["Pt", "2e", 0, 0.5, 0.5], ["Pt", "2h", 0.5, 0.5, 0.3335], ["Pt", "4i", 0, 0.5, 0.1679]], "relaxed_in": "r²SCAN", "starting_structure": "a calculated one from the Alexandria database"}, "values": {"filled_shells": {"Cr 3d": {"electrons_per_atom": 4.9, "centre_eV": -2.11, "lower_mark_eV": -5.3, "upper_mark_eV": -0.4}, "Ru 4d": {"electrons_per_atom": 7.1, "centre_eV": -2.98, "lower_mark_eV": -6.2, "upper_mark_eV": -0.5}, "Pt 5d": {"electrons_per_atom": 8.9, "centre_eV": -3.7, "lower_mark_eV": -6.2, "upper_mark_eV": -1.0}}, "states_at_the_fermi_level_per_eV_per_atom": 1.23, "mean_states_per_eV_per_atom_in_ranges_from_the_fermi_level": {"−1.5 to 0 eV": 1.05, "−0.3 to 0 eV": 1.19, "0 to 0.3 eV": 1.11, "0 to 1.5 eV": 0.6}, "shares_at_the_fermi_level_percent": {"Pt 5d": 64, "Cr 3d": 20, "Ru 4d": 10, "the rest": 6}, "states_at_the_fermi_level_per_eV_per_atom_of_its_element": {"Cr 3d": 1.49, "Ru 4d": 1.51, "Pt 5d": 1.05}}, "ground_state": {"method": "r²SCAN", "program": "our DFT code", "energy_above_hull_meV_per_atom": 35, "magnetic_order": "ferrimagnetic"}, "notes_on_the_results": {"notes": ["Within 1.5 eV of the Fermi level the density of states, per eV and atom and averaged over about 0.1 eV, is highest (1.26) at −0.05 eV. Within 1.5 eV of the Fermi level it is lowest (0.24) at +1.45 eV."]}, "run_times": {"this_property": ["Our DFT code, r²SCAN single point with density of states (12 atoms, 243 k-points, 1,734-point k-mesh for the density of states, spin-polarised): 79 s on 16 vCPUs (Intel Xeon)."]}}